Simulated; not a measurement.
{"material": "amorphous Dy₀.₈Al₀.₂O₁.₀₉N₀.₂₇ on InGaAs₂", "family": "amorphous insulators on silicon, germanium and other cubic channels", "design": {"channel": "InGaAs2", "host": "Dy", "guest": "Al", "share": 0.2, "nitrogen": 0.2}, "what": "one periodic stack of amorphous Dy₀.₈Al₀.₂O₁.₀₉N₀.₂₇ and InGaAs₂(001), with two interfaces", "formula": "Al12Dy48Ga24In24As40N18O75", "method": "A stack is periodic, with two abrupt interfaces on InGaAs₂(001), and has no native oxide, interlayer, hydrogen or fixed charge. Both of the channel's faces end in Ga and In. The insulator has just enough extra anions to take the electrons of the faces' cut bonds. The channel is an unstrained, ordered cell of eight atoms, and not a random alloy. The insulator was melted and quenched between the faces by the learned potential PET-MAD, with every mass set to 25 u, under restraints that keep the channel whole, its back bonds free of anions, the anions apart and the film unpolarised. Then r²SCAN relaxed it for up to about eight steps at one k-point, with the channel's inner planes held, and lined up the two sides by the potentials at their atoms. The insulator's edges are medians over 6 cells of the glass alone, which PET-MAD quenched and r²SCAN relaxed. They are from PBE0 with 1/ε∞ of exact exchange, in one snapshot of PET-MAD's zero-point and 300 K vibrations. The channel's edges are HSE06's at r²SCAN's lattice, with the valence edge raised as spin–orbit coupling raises r²SCAN's. The code is our DFT code, but for the channel's lattice and spin–orbit shift and the glass's ε∞, which are VASP's.", "check_against_measurements": {"summary": "This method failed its check, against internal photoemission from one group on 12 channels and photoemission from seven groups on silicon. Between channels, a change in the insulator's conduction edge over the channel's valence edge was 0.68 eV off (root mean square), where 0.5 was allowed and predicting no change gives 0.70. A change of insulator was 0.69 eV off for electrons, against 0.64, and 0.87 for holes, against 0.92. Without silica, both were about twice as far off as predicting no change. Against internal photoemission, the conduction edges of insulators other than silica lay 0.5 eV too low on silicon, on average, and 0.5 eV too high on germanium. Barriers for holes were 0.7 eV too high on average, and Al₂O₃'s and HfO₂'s on silicon 0.9 to 2.3 eV too high. Nine of the alloy channels weren't compared, SiGe among them. The channel's gap, which the barrier for electrons subtracts, is unchecked, as are the density, the permittivity and the bonds.", "properties": {}}, "known_limit": "Where our DFT code holds a lanthanide's 4f shell in the core, it uses pslibrary's PAW files with an added f projector. That projector was set by agreement with VASP, so a repeat in VASP isn't wholly independent.", "caveats": ["The potential feels no long-range field, and it sets where the ions near the interface end up, and so the interface's dipole. Melting eight pairs again in r²SCAN moved their mean barriers by up to 0.7 eV, and the standard errors leave that out.", "A stack has a gap if r²SCAN gives it over 0.3 eV at its one k-point. The others are averaged in, and the mean is unsound if they are the majority.", "The learned potential treated Dy as Y. DFT has Dy with its 4f shell in the core, so the edges leave out any 4f levels.", "By our own rule, a cell is partly crystallised if its cations' strongest Bragg peak is over half a perfect crystal's. Glassy ones have 0.15 to 0.4 of it, and some lie between.", "The hybrid's gaps of these glasses can miss those of real films by about 2 eV either way. Silica's is 9.9 eV against a measured 8.9 (Afanas'ev and Stesmans, 2000)."], "this_stack": {"electron_barrier_ev": 2.235, "hole_barrier_ev": 1.299, "r2scan_gap_at_one_k_point_ev": 1.349}, "mean_of_all_stacks": {"electron_barrier_ev": 2.223, "hole_barrier_ev": 1.313, "percent_with_a_gap": 100.0}, "partly_crystallised": false, "strongest_bragg_peak_of_the_cations": 0.23, "mean_atom_of_the_channel_faces": {"bonds_to_insulator_anions": 1.812, "bonds_to_insulator_cations": 0.188, "bonds_along_the_face": 0.0, "share_with_under_four_bonds": 0.25}, "largest_force_left_ev_angstrom": 0.089, "quench_ps": 13.8, "structure_from_learned_potential": {"lattice_angstrom": [[11.782, 0.0, 0.0], [0.0, 11.782, 0.0], [0.0, 0.0, 33.426]], "sites_fractional": [["Ga", 0.9638, 0.9875, 0.4426], ["In", 0.2538, 0.2556, 0.4313], ["Ga", 0.9862, 0.4492, 0.4344], ["In", 0.2715, 0.7619, 0.4503], ["Ga", 0.478, 0.9852, 0.4373], ["In", 0.7532, 0.2896, 0.4406], ["Ga", 0.484, 0.5132, 0.4438], ["In", 0.7918, 0.782, 0.4297], ["As", 0.1151, 0.3659, 0.3872], ["As", 0.3859, 0.1211, 0.3927], ["As", 0.1134, 0.8718, 0.405], ["As", 0.382, 0.6377, 0.3972], ["As", 0.6037, 0.3879, 0.3977], ["As", 0.8714, 0.1299, 0.3968], ["As", 0.6117, 0.8703, 0.3966], ["As", 0.8892, 0.6121, 0.3961], ["Ga", 0.9904, 0.238, 0.35], ["In", 0.2406, 0.9913, 0.3534], ["Ga", 0.005, 0.7489, 0.3543], ["In", 0.255, 0.5072, 0.3517], ["Ga", 0.5027, 0.2521, 0.3517], ["In", 0.7478, 0.001, 0.3521], ["Ga", 0.4993, 0.7493, 0.3512], ["In", 0.7464, 0.4991, 0.3516], ["As", 0.1151, 0.125, 0.3084], ["As", 0.385, 0.375, 0.3084], ["As", 0.1151, 0.625, 0.3084], ["As", 0.385, 0.875, 0.3084], ["As", 0.6151, 0.125, 0.3084], ["As", 0.885, 0.375, 0.3084], ["As", 0.6151, 0.625, 0.3084], ["As", 0.885, 0.875, 0.3084], ["Ga", 0.0, 0.0, 0.2643], ["In", 0.25, 0.25, 0.2643], ["Ga", 0.0, 0.5, 0.2643], ["In", 0.25, 0.75, 0.2643], ["Ga", 0.5, 0.0, 0.2643], ["In", 0.75, 0.25, 0.2643], ["Ga", 0.5, 0.5, 0.2643], ["In", 0.75, 0.75, 0.2643], ["As", 0.1151, 0.375, 0.2203], ["As", 0.385, 0.125, 0.2203], ["As", 0.1151, 0.875, 0.2203], ["As", 0.385, 0.625, 0.2203], ["As", 0.6151, 0.375, 0.2203], ["As", 0.885, 0.125, 0.2203], ["As", 0.6151, 0.875, 0.2203], ["As", 0.885, 0.625, 0.2203], ["Ga", 0.0, 0.25, 0.1762], ["In", 0.25, 0.0, 0.1762], ["Ga", 0.0, 0.75, 0.1762], ["In", 0.25, 0.5, 0.1762], ["Ga", 0.5, 0.25, 0.1762], ["In", 0.75, 0.0, 0.1762], ["Ga", 0.5, 0.75, 0.1762], ["In", 0.75, 0.5, 0.1762], ["As", 0.1151, 0.125, 0.1322], ["As", 0.385, 0.375, 0.1322], ["As", 0.1151, 0.625, 0.1322], ["As", 0.385, 0.875, 0.1322], ["As", 0.6151, 0.125, 0.1322], ["As", 0.885, 0.375, 0.1322], ["As", 0.6151, 0.625, 0.1322], ["As", 0.885, 0.875, 0.1322], ["Ga", 0.9996, 0.0005, 0.0886], ["In", 0.2553, 0.2518, 0.0852], ["Ga", 0.0046, 0.5027, 0.0877], ["In", 0.244, 0.7578, 0.0879], ["Ga", 0.4937, 0.0092, 0.0863], ["In", 0.7465, 0.2502, 0.088], ["Ga", 0.5022, 0.5016, 0.0907], ["In", 0.7523, 0.7477, 0.0874], ["As", 0.1271, 0.3911, 0.0413], ["As", 0.3983, 0.1406, 0.0352], ["As", 0.1147, 0.8825, 0.0406], ["As", 0.3938, 0.6331, 0.0487], ["As", 0.6226, 0.3921, 0.0435], ["As", 0.8899, 0.1322, 0.0459], ["As", 0.6267, 0.8924, 0.0449], ["As", 0.8913, 0.624, 0.0428], ["Ga", 0.0054, 0.2587, 0.0005], ["In", 0.2074, 0.0621, 0.0063], ["Ga", 0.9833, 0.7675, 0.9968], ["In", 0.2835, 0.5072, 0.9986], ["Ga", 0.5108, 0.3232, 0.9872], ["In", 0.7872, 0.9892, 0.9996], ["Ga", 0.5284, 0.7447, 0.0097], ["In", 0.7969, 0.4621, 0.9984], ["O", 0.8669, 0.7546, 0.6344], ["O", 0.1315, 0.5953, 0.634], ["O", 0.3893, 0.3958, 0.963], ["O", 0.0321, 0.9358, 0.754], ["Dy", 0.426, 0.6575, 0.539], ["Dy", 0.626, 0.4581, 0.8224], ["Dy", 0.3889, 0.251, 0.8326], ["O", 0.7199, 0.5679, 0.6542], ["O", 0.6885, 0.9862, 0.6366], ["Al", 0.6167, 0.1583, 0.7837], ["N", 0.2386, 0.2429, 0.4927], ["O", 0.2455, 0.1876, 0.8728], ["N", 0.7621, 0.8169, 0.7938], ["Dy", 0.6249, 0.4895, 0.911], ["O", 0.9016, 0.2225, 0.6447], ["O", 0.5591, 0.3032, 0.783], ["Dy", 0.6665, 0.9174, 0.8394], ["N", 0.8618, 0.8907, 0.4701], ["Dy", 0.9281, 0.5095, 0.7511], ["O", 0.2504, 0.3029, 0.5889], ["Dy", 0.3584, 0.7774, 0.6977], ["N", 0.0074, 0.6716, 0.7843], ["O", 0.4797, 0.3827, 0.8677], ["Dy", 0.114, 0.5381, 0.8309], ["N", 0.8741, 0.8547, 0.9697], ["Dy", 0.9851, 0.5262, 0.9312], ["O", 0.9995, 0.3975, 0.8038], ["Dy", 0.4297, 0.969, 0.7802], ["Dy", 0.5301, 0.5741, 0.652], ["Dy", 0.6115, 0.8327, 0.6031], ["Dy", 0.3905, 0.7055, 0.8397], ["N", 0.2121, 0.0149, 0.584], ["Al", 0.0776, 0.9544, 0.6023], ["O", 0.7572, 0.5169, 0.5188], ["O", 0.04, 0.1543, 0.8061], ["Dy", 0.8904, 0.2714, 0.8337], ["Dy", 0.1037, 0.2453, 0.9139], ["O", 0.2707, 0.3936, 0.813], ["O", 0.787, 0.5612, 0.9427], ["O", 0.3199, 0.3555, 0.7226], ["O", 0.7715, 0.07, 0.9441], ["O", 0.9937, 0.6176, 0.875], ["O", 0.5904, 0.6064, 0.5744], ["O", 0.8976, 0.4323, 0.5896], ["O", 0.5434, 0.5921, 0.487], ["Al", 0.9854, 0.2793, 0.6859], ["O", 0.3772, 0.4024, 0.4573], ["O", 0.0429, 0.9565, 0.6547], ["O", 0.4532, 0.9551, 0.6012], ["Dy", 0.2223, 0.4699, 0.6792], ["O", 0.8707, 0.3704, 0.7045], ["Dy", 0.8927, 0.8047, 0.7468], ["O", 0.4442, 0.1434, 0.557], ["Dy", 0.6922, 0.6819, 0.5226], ["O", 0.4857, 0.1879, 0.6493], ["O", 0.3215, 0.5674, 0.5825], ["O", 0.5205, 0.8269, 0.8167], ["Dy", 0.064, 0.7435, 0.6608], ["O", 0.9267, 0.6552, 0.7021], ["Dy", 0.4085, 0.196, 0.7181], ["Dy", 0.4262, 0.2559, 0.5043], ["O", 0.0045, 0.2533, 0.5396], ["N", 0.6475, 0.3094, 0.6028], ["Dy", 0.5954, 0.12, 0.6003], ["Dy", 0.8428, 0.9766, 0.53], ["Dy", 0.7416, 0.7464, 0.9377], ["N", 0.1299, 0.4828, 0.7371], ["N", 0.902, 0.3478, 0.4668], ["Al", 0.5389, 0.3243, 0.642], ["O", 0.7698, 0.1948, 0.7829], ["Dy", 0.1708, 0.7498, 0.9087], ["Dy", 0.79, 0.2445, 0.9264], ["O", 0.5332, 0.074, 0.4803], ["O", 0.3022, 0.6148, 0.9486], ["Dy", 0.6204, 0.711, 0.7677], ["Dy", 0.1425, 0.1316, 0.5311], ["Al", 0.4246, 0.6941, 0.93], ["N", 0.9148, 0.3529, 0.9653], ["Dy", 0.2215, 0.4596, 0.4963], ["O", 0.4991, 0.5831, 0.7975], ["O", 0.2398, 0.6167, 0.8692], ["O", 0.7269, 0.7625, 0.7091], ["Dy", 0.3571, 0.5046, 0.7641], ["Dy", 0.4451, 0.9552, 0.5312], ["Dy", 0.1546, 0.023, 0.7038], ["Dy", 0.8733, 0.0399, 0.6484], ["N", 0.5597, 0.0835, 0.7394], ["O", 0.9518, 0.0154, 0.582], ["Al", 0.9318, 0.2171, 0.4949], ["Dy", 0.8477, 0.6953, 0.8417], ["O", 0.1318, 0.4277, 0.9055], ["Dy", 0.1561, 0.6512, 0.572], ["Dy", 0.6432, 0.9428, 0.7045], ["Dy", 0.9249, 0.0895, 0.7583], ["Al", 0.8007, 0.6777, 0.6738], ["O", 0.3189, 0.161, 0.7774], ["O", 0.5996, 0.3885, 0.6836], ["O", 0.3783, 0.9005, 0.4695], ["N", 0.2587, 0.6587, 0.7864], ["O", 0.065, 0.5198, 0.4737], ["Dy", 0.1533, 0.294, 0.7685], ["Dy", 0.7909, 0.3934, 0.6385], ["Dy", 0.6995, 0.3541, 0.7367], ["O", 0.8269, 0.99, 0.7104], ["Dy", 0.058, 0.3492, 0.5961], ["O", 0.275, 0.6422, 0.4973], ["Dy", 0.9131, 0.972, 0.9121], ["O", 0.3185, 0.8041, 0.5592], ["Dy", 0.9366, 0.4862, 0.5263], ["O", 0.559, 0.0799, 0.8239], ["O", 0.1217, 0.4743, 0.5515], ["Dy", 0.3231, 0.1485, 0.6154], ["N", 0.5573, 0.7148, 0.9575], ["O", 0.3512, 0.7973, 0.9021], ["N", 0.0445, 0.1789, 0.7207], ["O", 0.4253, 0.4167, 0.6302], ["O", 0.9588, 0.654, 0.5503], ["N", 0.9441, 0.1701, 0.8877], ["O", 0.0589, 0.6793, 0.958], ["O", 0.429, 0.4084, 0.5414], ["O", 0.7484, 0.3509, 0.8702], ["Dy", 0.3266, 0.4689, 0.9003], ["Al", 0.1366, 0.6298, 0.7514], ["Dy", 0.1506, 0.0493, 0.8469], ["O", 0.2732, 0.9281, 0.8212], ["O", 0.5158, 0.7557, 0.6497], ["O", 0.6286, 0.3341, 0.9504], ["O", 0.01, 0.083, 0.4869], ["O", 0.2873, 0.9232, 0.7367], ["N", 0.7366, 0.5078, 0.7694], ["Al", 0.346, 0.4213, 0.5853], ["O", 0.5087, 0.8356, 0.7344], ["O", 0.1624, 0.7379, 0.7154], ["O", 0.0919, 0.3515, 0.6591], ["Al", 0.9095, 0.754, 0.584], ["O", 0.0827, 0.9122, 0.8868], ["O", 0.6661, 0.0392, 0.5458], ["Al", 0.6524, 0.1359, 0.5056], ["O", 0.0532, 0.8078, 0.5929], ["O", 0.2554, 0.8357, 0.6459], ["Dy", 0.1732, 0.8345, 0.78], ["O", 0.4682, 0.5964, 0.8919], ["O", 0.7866, 0.8148, 0.5609], ["O", 0.7024, 0.5924, 0.862], ["O", 0.2818, 0.1234, 0.677], ["Al", 0.3101, 0.8915, 0.6018], ["O", 0.5528, 0.8095, 0.5386], ["N", 0.104, 0.1598, 0.9722], ["O", 0.7977, 0.1445, 0.4945], ["N", 0.791, 0.8436, 0.8832], ["O", 0.6181, 0.2809, 0.5016], ["Dy", 0.6233, 0.424, 0.5486], ["O", 0.3857, 0.5882, 0.6982]]}, "structure_after_r2scan": {"lattice_angstrom": [[11.782, 0.0, 0.0], [0.0, 11.782, 0.0], [0.0, 0.0, 33.426]], "sites_fractional": [["Ga", 0.9527, 0.9815, 0.4398], ["In", 0.2535, 0.2587, 0.4352], ["Ga", 0.9893, 0.4371, 0.4377], ["In", 0.2653, 0.7626, 0.4484], ["Ga", 0.4725, 0.9843, 0.4371], ["In", 0.7417, 0.3103, 0.4499], ["Ga", 0.4731, 0.5128, 0.4425], ["In", 0.7875, 0.7747, 0.4303], ["As", 0.1126, 0.358, 0.3884], ["As", 0.3815, 0.123, 0.3937], ["As", 0.1068, 0.8696, 0.4033], ["As", 0.375, 0.6379, 0.3955], ["As", 0.6002, 0.3889, 0.3988], ["As", 0.8578, 0.1332, 0.3987], ["As", 0.6068, 0.8655, 0.3976], ["As", 0.8908, 0.6059, 0.3979], ["Ga", 0.9841, 0.232, 0.3511], ["In", 0.2388, 0.9904, 0.3537], ["Ga", 0.0018, 0.7447, 0.3541], ["In", 0.2495, 0.5023, 0.3523], ["Ga", 0.502, 0.2502, 0.3524], ["In", 0.7444, 0.9983, 0.353], ["Ga", 0.4968, 0.7467, 0.3509], ["In", 0.7461, 0.4986, 0.3525], ["As", 0.1151, 0.125, 0.3084], ["As", 0.385, 0.375, 0.3084], ["As", 0.1151, 0.625, 0.3084], ["As", 0.385, 0.875, 0.3084], ["As", 0.6151, 0.125, 0.3084], ["As", 0.885, 0.375, 0.3084], ["As", 0.6151, 0.625, 0.3084], ["As", 0.885, 0.875, 0.3084], ["Ga", 0.0, 0.0, 0.2643], ["In", 0.25, 0.25, 0.2643], ["Ga", 0.0, 0.5, 0.2643], ["In", 0.25, 0.75, 0.2643], ["Ga", 0.5, 0.0, 0.2643], ["In", 0.75, 0.25, 0.2643], ["Ga", 0.5, 0.5, 0.2643], ["In", 0.75, 0.75, 0.2643], ["As", 0.1151, 0.375, 0.2203], ["As", 0.385, 0.125, 0.2203], ["As", 0.1151, 0.875, 0.2203], ["As", 0.385, 0.625, 0.2203], ["As", 0.6151, 0.375, 0.2203], ["As", 0.885, 0.125, 0.2203], ["As", 0.6151, 0.875, 0.2203], ["As", 0.885, 0.625, 0.2203], ["Ga", 0.0, 0.25, 0.1762], ["In", 0.25, 0.0, 0.1762], ["Ga", 0.0, 0.75, 0.1762], ["In", 0.25, 0.5, 0.1762], ["Ga", 0.5, 0.25, 0.1762], ["In", 0.75, 0.0, 0.1762], ["Ga", 0.5, 0.75, 0.1762], ["In", 0.75, 0.5, 0.1762], ["As", 0.1151, 0.125, 0.1322], ["As", 0.385, 0.375, 0.1322], ["As", 0.1151, 0.625, 0.1322], ["As", 0.385, 0.875, 0.1322], ["As", 0.6151, 0.125, 0.1322], ["As", 0.885, 0.375, 0.1322], ["As", 0.6151, 0.625, 0.1322], ["As", 0.885, 0.875, 0.1322], ["Ga", 0.0005, 0.9987, 0.0882], ["In", 0.2547, 0.2514, 0.0852], ["Ga", 0.0033, 0.5018, 0.0877], ["In", 0.2436, 0.7572, 0.0881], ["Ga", 0.494, 0.0087, 0.0868], ["In", 0.748, 0.2482, 0.0882], ["Ga", 0.5014, 0.5021, 0.0908], ["In", 0.7522, 0.7468, 0.0875], ["As", 0.1221, 0.3866, 0.0419], ["As", 0.3989, 0.1389, 0.036], ["As", 0.1124, 0.8771, 0.0404], ["As", 0.3893, 0.6297, 0.0493], ["As", 0.6196, 0.3881, 0.0454], ["As", 0.889, 0.1274, 0.0462], ["As", 0.6243, 0.8902, 0.0462], ["As", 0.8849, 0.6173, 0.0431], ["Ga", 0.0025, 0.2527, 0.0004], ["In", 0.2082, 0.0579, 0.0072], ["Ga", 0.9808, 0.7553, 0.9973], ["In", 0.2793, 0.4999, 0.0002], ["Ga", 0.5083, 0.3147, 0.9896], ["In", 0.7866, 0.9797, 0.0005], ["Ga", 0.5193, 0.7474, 0.0109], ["In", 0.7881, 0.4522, 0.9979], ["O", 0.855, 0.7391, 0.637], ["O", 0.1407, 0.5822, 0.6361], ["O", 0.3851, 0.385, 0.9667], ["O", 0.0212, 0.909, 0.7556], ["Dy", 0.4136, 0.6495, 0.5362], ["Dy", 0.6148, 0.4311, 0.821], ["Dy", 0.3783, 0.2319, 0.832], ["O", 0.7197, 0.5373, 0.6542], ["O", 0.6699, 0.9599, 0.6379], ["Al", 0.6075, 0.1283, 0.7842], ["N", 0.2414, 0.24, 0.4971], ["O", 0.238, 0.1637, 0.8722], ["N", 0.7531, 0.7898, 0.7954], ["Dy", 0.6261, 0.4681, 0.9081], ["O", 0.8837, 0.1864, 0.6478], ["O", 0.548, 0.272, 0.7854], ["Dy", 0.6569, 0.8898, 0.8403], ["N", 0.8603, 0.8818, 0.4707], ["Dy", 0.9162, 0.4816, 0.7523], ["O", 0.2493, 0.2975, 0.5982], ["Dy", 0.3474, 0.7557, 0.699], ["N", 0.9941, 0.6445, 0.7851], ["O", 0.4679, 0.3623, 0.8687], ["Dy", 0.1089, 0.5157, 0.8305], ["N", 0.8721, 0.844, 0.9709], ["Dy", 0.9832, 0.5096, 0.9325], ["O", 0.9905, 0.3736, 0.8052], ["Dy", 0.4214, 0.9421, 0.7815], ["Dy", 0.5297, 0.5532, 0.6639], ["Dy", 0.5934, 0.8078, 0.6033], ["Dy", 0.3808, 0.6785, 0.8402], ["N", 0.1984, 0.9947, 0.5836], ["Al", 0.0648, 0.9337, 0.6028], ["O", 0.7446, 0.5015, 0.5136], ["O", 0.0287, 0.1299, 0.8064], ["Dy", 0.8805, 0.2463, 0.8333], ["Dy", 0.1006, 0.2253, 0.9127], ["O", 0.2594, 0.3681, 0.8127], ["O", 0.7782, 0.5504, 0.9426], ["O", 0.3054, 0.3299, 0.7222], ["O", 0.7654, 0.0549, 0.9451], ["O", 0.9962, 0.6023, 0.8767], ["O", 0.5849, 0.5946, 0.5708], ["O", 0.8762, 0.391, 0.5841], ["O", 0.5303, 0.5989, 0.4837], ["Al", 0.9723, 0.2474, 0.6864], ["O", 0.3739, 0.3999, 0.4609], ["O", 0.0307, 0.9327, 0.6556], ["O", 0.4402, 0.9353, 0.6001], ["Dy", 0.2042, 0.438, 0.679], ["O", 0.8604, 0.3369, 0.7073], ["Dy", 0.8812, 0.7782, 0.7477], ["O", 0.4349, 0.1298, 0.5581], ["Dy", 0.6769, 0.6663, 0.5203], ["O", 0.4679, 0.1774, 0.649], ["O", 0.2994, 0.5239, 0.5632], ["O", 0.5125, 0.7986, 0.818], ["Dy", 0.0548, 0.7246, 0.6623], ["O", 0.9199, 0.6295, 0.7023], ["Dy", 0.3978, 0.1718, 0.718], ["Dy", 0.4316, 0.2463, 0.5045], ["O", 0.0105, 0.2065, 0.5407], ["N", 0.6436, 0.2861, 0.6079], ["Dy", 0.5842, 0.1018, 0.6031], ["Dy", 0.8275, 0.954, 0.5318], ["Dy", 0.7348, 0.7357, 0.9408], ["N", 0.1192, 0.4583, 0.7374], ["N", 0.9052, 0.3336, 0.4708], ["Al", 0.5295, 0.3111, 0.6438], ["O", 0.7602, 0.1657, 0.7839], ["Dy", 0.1625, 0.7267, 0.9075], ["Dy", 0.7857, 0.2284, 0.9275], ["O", 0.5343, 0.0711, 0.4802], ["O", 0.2973, 0.6027, 0.9498], ["Dy", 0.609, 0.6855, 0.7702], ["Dy", 0.1494, 0.0992, 0.5243], ["Al", 0.4196, 0.681, 0.9307], ["N", 0.9052, 0.3424, 0.9669], ["Dy", 0.2184, 0.4563, 0.5022], ["O", 0.4859, 0.5562, 0.7989], ["O", 0.2361, 0.5877, 0.8707], ["O", 0.7119, 0.7263, 0.7106], ["Dy", 0.3428, 0.4815, 0.7639], ["Dy", 0.4526, 0.9543, 0.5304], ["Dy", 0.1499, 0.9919, 0.7026], ["Dy", 0.8577, 0.005, 0.6495], ["N", 0.5504, 0.0573, 0.7391], ["O", 0.9314, 0.9803, 0.5844], ["Al", 0.9349, 0.1952, 0.4948], ["Dy", 0.8437, 0.6737, 0.8432], ["O", 0.1282, 0.4071, 0.9101], ["Dy", 0.1431, 0.6315, 0.5739], ["Dy", 0.6307, 0.9119, 0.705], ["Dy", 0.9179, 0.0627, 0.7579], ["Al", 0.7937, 0.6511, 0.6745], ["O", 0.3076, 0.1371, 0.7779], ["O", 0.58, 0.3663, 0.6886], ["O", 0.3704, 0.9038, 0.4707], ["N", 0.2427, 0.6323, 0.7883], ["O", 0.0613, 0.5118, 0.4772], ["Dy", 0.1435, 0.268, 0.7686], ["Dy", 0.7914, 0.3622, 0.6396], ["Dy", 0.6905, 0.3195, 0.7373], ["O", 0.815, 0.9551, 0.712], ["Dy", 0.0491, 0.3177, 0.5924], ["O", 0.2688, 0.6412, 0.4931], ["Dy", 0.9056, 0.9549, 0.9118], ["O", 0.2962, 0.7631, 0.5685], ["Dy", 0.9248, 0.4757, 0.5262], ["O", 0.553, 0.0479, 0.824], ["O", 0.097, 0.4517, 0.5536], ["Dy", 0.3107, 0.1296, 0.6153], ["N", 0.5469, 0.7207, 0.959], ["O", 0.3422, 0.7748, 0.9003], ["N", 0.0402, 0.1512, 0.7206], ["O", 0.4319, 0.422, 0.6299], ["O", 0.9454, 0.6366, 0.5547], ["N", 0.9355, 0.1541, 0.889], ["O", 0.0553, 0.6636, 0.9596], ["O", 0.4517, 0.3745, 0.5478], ["O", 0.7376, 0.3304, 0.8715], ["Dy", 0.3248, 0.4498, 0.9033], ["Al", 0.1227, 0.6057, 0.7514], ["Dy", 0.1449, 0.0259, 0.8457], ["O", 0.2661, 0.9013, 0.8222], ["O", 0.5033, 0.7331, 0.6522], ["O", 0.6264, 0.3237, 0.9532], ["O", 0.0205, 0.0748, 0.4787], ["O", 0.279, 0.8975, 0.7388], ["N", 0.724, 0.4749, 0.7683], ["Al", 0.352, 0.4019, 0.5858], ["O", 0.4977, 0.8093, 0.7369], ["O", 0.1521, 0.7164, 0.717], ["O", 0.0605, 0.3358, 0.6574], ["Al", 0.8957, 0.7409, 0.5863], ["O", 0.0756, 0.8949, 0.8874], ["O", 0.6503, 0.0246, 0.546], ["Al", 0.6568, 0.1243, 0.5061], ["O", 0.0438, 0.786, 0.5955], ["O", 0.245, 0.8351, 0.6509], ["Dy", 0.1633, 0.8098, 0.781], ["O", 0.468, 0.5773, 0.8956], ["O", 0.7705, 0.7946, 0.5623], ["O", 0.6982, 0.5676, 0.8579], ["O", 0.2734, 0.0986, 0.6771], ["Al", 0.2968, 0.8731, 0.6034], ["O", 0.5392, 0.7979, 0.5386], ["N", 0.1043, 0.1557, 0.9734], ["O", 0.8029, 0.1234, 0.4992], ["N", 0.7855, 0.8222, 0.885], ["O", 0.6294, 0.271, 0.5032], ["Dy", 0.6333, 0.4088, 0.5549], ["O", 0.3787, 0.5679, 0.7036]]}, "definitions": "The barrier for holes is the channel's valence edge less the insulator's, and that for electrons is the insulator's conduction edge less the channel's. By our own rule, the glass's valence edge passes over one filled level for every 20 anions, which in oxides usually puts it 0.2 to 0.7 eV under the highest, and with nitrogen can put it further. Its conduction edge passes over up to as many empty levels that are spread over fewer than ten atoms.", "run_times": ["r²SCAN and HSE06 on the channel's crystal in our DFT code (8 atoms): 279 s on 16 vCPUs (AMD EPYC).", "melt, quench and vibrations of the glass with PET-MAD, 6 runs (104 atoms): 2,412 to 2,528 s each on 4 vCPUs (AMD EPYC).", "r²SCAN relaxation of the glass in our DFT code, 6 runs (104 atoms): 136 to 326 s each on 16 vCPUs (AMD EPYC, Intel Xeon).", "levels of the glass in our DFT code, once with HSE06 and twice with dielectric-dependent PBE0, 6 runs (104 atoms): 237 to 625 s each on 16 vCPUs (AMD EPYC, Intel Xeon).", "melt and quench of the insulator on the channel with PET-MAD, 10 runs (241 atoms): 573 to 3,084 s each on 16 vCPUs (AMD EPYC, Intel Xeon).", "r²SCAN relaxation of the stack in our DFT code, 10 runs (241 atoms): 397 to 1,240 s each on 16 vCPUs (AMD EPYC, Intel Xeon)."]}